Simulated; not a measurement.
{"formula": "Ac2CdRuO6", "space_group": "P2_1/c", "property": "Bader charges", "method": {"name": "r²SCAN, with Bader's analysis of the density", "program": "our DFT code", "known_error": "In our tests on over 100 crystals, our DFT code's and VASP's mean charges of an element differed by 0.01 e in the median, and by about 0.3 e at most, in perchlorates, where our DFT code's match a calculation with all the electrons."}, "notes": ["A Bader charge is not an oxidation state: in a salt it's usually smaller, and in an alloy it also counts how the atoms share the space.", "Our own script averages the atoms' charges, and gives any maximum of the density on a bond between two like atoms of a non-metal or metalloid to those atoms.", "The values leave out spin–orbit coupling.", "The remaining notes are on the crystal's structure and ground state.", "The magnetic orders were compared without spin–orbit coupling, which is strong on Ru, and can change which is lowest.", "r²SCAN can choose the wrong magnetic order, or give one to a crystal that really has none."], "caution": "The crystal's structure or ground state is in some doubt; see the notes after the results.", "structure": {"cell": {"a": 5.795, "b": 5.955, "c": 10.012, "beta": 124.46}, "sites": [["Cd", "2a", 0, 0, 0], ["Ac", "4e", 0.2624, 0.0543, 0.7518], ["Ru", "2d", 0.5, 0, 0.5], ["O", "4e", 0.1746, 0.0256, 0.2653], ["O", "4e", 0.2607, 0.6846, 0.0407], ["O", "4e", 0.3654, 0.2191, 0.0544]], "relaxed_in": "r²SCAN", "starting_structure": "a calculated one from the Alexandria database"}, "values": {"mean_charges_e": {"Cd": 1.29, "Ac": 2.28, "Ru": 1.8, "O": -1.28}, "mean_basin_volumes_Å3": {"Cd": 13.3, "Ac": 20.8, "Ru": 10.6, "O": 12.8}}, "ground_state": {"method": "r²SCAN", "program": "our DFT code", "energy_above_hull_meV_per_atom": 0, "magnetic_order": "ferromagnetic", "kind_of_order_is_decided_in_this_method": false}, "notes_on_the_results": {"notes": ["The remaining notes are on the crystal's structure and ground state.", "The magnetic order is undecided, since the lowest states are too close to rank with confidence.", "The gap depends on the order: in r²SCAN and on the same k-points, another state, with opposed spins and no net moment, has a gap that is 0.18 eV wider.", "Without a U, the gap in r²SCAN of a compound with moments on an open d shell can be several times too narrow."]}, "run_times": {"this_property": ["Our DFT code, r²SCAN single point with Bader charges (20 atoms, 160 k-points, spin-polarised): 87 s on 16 vCPUs (Intel Xeon)."]}}